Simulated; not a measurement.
{"formula": "Ag3NiBr2F6", "space_group": "C2/m", "property": "electric field gradients and quadrupole couplings", "method": {"name": "r²SCAN+U (U = 2.4 eV on Ni)", "program": "our DFT code", "known_error": "In our tests on 74 crystals, none a known magnet or with a U, 83 quadrupole couplings lay typically 10% from the measured ones, but small ones can be far off, and in four salts with nearly degenerate d orbitals Fe's Mössbauer splittings were mostly 1.6 to 3 times too large."}, "notes": ["The gradients are for atoms at rest. Vzz is the tensor's principal value of largest size. A coupling is the size of eQVzz/h, for the isotope's tabulated quadrupole moment Q (Stone, IAEA, INDC(NDS)-0833, 2021). A site's number counts its element's sites in the structure's order.", "The gradient at Ni is less sure than the known error says. In our repeats of gradients over 0.3 × 10²¹ V/m² that passed our other checks, our DFT code's and VASP's sizes differed by over a quarter at 17 of 48 sites of Ni and 12 of 44 of Ir, against 4% of all others.", "The gradients are those of the magnetic state, whose order, uneven filling of the orbitals or slight distortion can give a site a gradient or an asymmetry that the structure's symmetry forbids. Where it makes a site's atoms differ, the largest is given. An NQR line leaves out the hyperfine field of that order, which would split it.", "The remaining notes are on the crystal's structure and ground state.", "r²SCAN+U can choose the wrong magnetic order, or give one to a crystal that really has none."], "caution": "Some of these results are doubtful; see the notes after them.", "values": {"sites": {"Ag1": {"Vzz_1e21_V_per_m2": -2.73, "asymmetry": 0.03}, "Ag2": {"Vzz_1e21_V_per_m2": 5.18, "asymmetry": 0.95}, "Ni": {"Vzz_1e21_V_per_m2": 5.95, "asymmetry": 0.15, "isotope": "61Ni", "quadrupole_coupling_size_MHz": 23.3, "highest_NQR_line_MHz": 11.7}, "Br": {"Vzz_1e21_V_per_m2": -29.1, "asymmetry": 0.79, "Vzz_axis": "at 53° to its shortest bond (to Ag)", "isotope": "79Br", "quadrupole_coupling_size_MHz": 218, "highest_NQR_line_MHz": 119}, "F1": {"Vzz_1e21_V_per_m2": 17.1, "asymmetry": 0.13}, "F2": {"Vzz_1e21_V_per_m2": -11.8, "asymmetry": 0.57}}}, "structure": {"cell": {"a": 11.904, "b": 6.303, "c": 5.314, "beta": 96.06}, "sites": [["Ag", "2a", 0, 0, 0], ["Ag", "4f", 0.25, 0.25, 0.5], ["Ni", "2d", 0, 0.5, 0.5], ["Br", "4i", 0.1975, 0, 0.851], ["F", "4i", 0.3799, 0, 0.2704], ["F", "8j", 0.0764, 0.2755, 0.3255]], "relaxed_in": "r²SCAN+U (U = 2.4 eV on Ni)", "starting_structure": "a calculated one from the Alexandria database"}, "ground_state": {"method": "r²SCAN+U", "program": "our DFT code", "energy_above_hull_meV_per_atom": 113, "magnetic_order": "antiferromagnetic"}, "notes_on_the_results": {"notes": ["By Löwdin's projections, Br's p orbital along the axis of Vzz holds 1.89 electrons, and the two across it 1.69 each on average. These counts move charge from anions to cations, so they compare only between sites with like neighbours, and to about 0.03 electron. In our tests such counts followed large changes of a gradient, but not always those of about 10%.", "At Ag1, Ag2, Ni, F1 and F2, a coarser mesh of k-points may change the gradient by up to a quarter, or by 0.04 × 10²¹ V/m² where it is small.", "Where the asymmetry is near 1, Vzz's sign and axis say little.", "The remaining notes are on the crystal's structure and ground state.", "The electrons with a U may settle in several states, and this is the lowest that a search found in this cell.", "The crystal comes out as a metal with its U, which suits insulators: a U favours moments, and an order of charges or orbitals that would open a gap can be missed."]}, "run_times": {"this_property": ["Our DFT code, r²SCAN+U single point with electric field gradients, 2 runs (24 atoms, spin-polarised): 99 s (240 k-points) and 4.3 min (480 k-points) on 16 vCPUs (Intel Xeon).", "Our DFT code, r²SCAN+U single point (24 atoms, 242 k-points, spin-polarised): 1.7 min on 16 vCPUs (Intel Xeon).", "Together these used 2.1 vCPU-hours."]}}